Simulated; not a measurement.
{"formula": "MoTe2", "space_group": "P-6m2", "property": "electric field gradients and quadrupole couplings", "method": {"name": "r²SCAN+rVV10", "program": "dft", "known_error": "In our tests on 74 crystals, 83 quadrupole couplings of various elements lay typically 10% from the measured ones, and within 25% four times in five, though small ones can be far off."}, "notes": ["The gradients are for atoms at rest. Vzz is the tensor's principal value of largest size. A coupling is the size of eQVzz/h, for the isotope's tabulated quadrupole moment Q (Stone, IAEA, INDC(NDS)-0833, 2021). A site's number counts its element's sites in the structure's order.", "Spin–orbit coupling is left out, which can move the gradients at and beside Te. In our tests it moved some heavy elements' by next to nothing, and Bi's in Bi₂Se₃ by over half.", "The remaining notes are on the crystal's structure and ground state.", "Without spin–orbit coupling, a narrow gap in r²SCAN+rVV10 of a compound of Sb, Te, Hg or Tl can be too wide as well as too narrow."], "values": {"sites": {"Mo1": {"Vzz_1e21_V_per_m2": -7.17, "asymmetry": 0.0, "Vzz_axis": "along c", "isotope": "95Mo", "quadrupole_coupling_size_MHz": 3.82, "highest_NQR_line_MHz": 1.14}, "Mo2": {"Vzz_1e21_V_per_m2": -7.22, "asymmetry": 0.0, "Vzz_axis": "along c", "isotope": "95Mo", "quadrupole_coupling_size_MHz": 3.84, "highest_NQR_line_MHz": 1.15}, "Mo3": {"Vzz_1e21_V_per_m2": -7.05, "asymmetry": 0.0, "Vzz_axis": "along c", "isotope": "95Mo", "quadrupole_coupling_size_MHz": 3.75, "highest_NQR_line_MHz": 1.12}, "Te1": {"Vzz_1e21_V_per_m2": -19.9, "asymmetry": 0.0}, "Te2": {"Vzz_1e21_V_per_m2": -20.3, "asymmetry": 0.0}, "Te3": {"Vzz_1e21_V_per_m2": -20.3, "asymmetry": 0.0}, "Te4": {"Vzz_1e21_V_per_m2": -19.3, "asymmetry": 0.0}}}, "structure": {"cell": {"a": 3.547, "c": 28.715}, "sites": [["Mo", "1a", 0, 0, 0], ["Mo", "1d", "1/3", "2/3", 0.5], ["Mo", "2g", 0, 0, 0.2523], ["Te", "2g", 0, 0, 0.4376], ["Te", "2h", "1/3", "2/3", 0.0624], ["Te", "2i", "2/3", "1/3", 0.1899], ["Te", "2i", "2/3", "1/3", 0.3147]], "relaxed_in": "r²SCAN+rVV10", "starting_structure": "a calculated one from the Open Quantum Materials Database"}, "ground_state": {"method": "r²SCAN+rVV10", "program": "dft", "energy_above_hull_meV_per_atom": 8, "magnetic_order": "none"}, "notes_on_the_results": {"notes": ["By Löwdin's projections, Mo1's d orbitals hold 5.46 electrons, and dxy + dx²−y² − (dxz + dyz)/2 − dz² is −0.01, with z along the axis of Vzz; Mo2's d orbitals hold 5.46 electrons, and dxy + dx²−y² − (dxz + dyz)/2 − dz² is −0.01, with z along the axis of Vzz; Mo3's d orbitals hold 5.46 electrons, and dxy + dx²−y² − (dxz + dyz)/2 − dz² is −0.01, with z along the axis of Vzz. These counts move charge from anions to cations, so they compare only between sites with like neighbours, and to about 0.03 electron. A positive imbalance makes Vzz more positive, but uneven p orbitals, which aren't counted, often outweigh it.", "The remaining notes are on the crystal's structure and ground state.", "The crystal lies 8 meV per atom above another structure of this formula, a measured one (COD 9009147) in space group P6_3/mmc."]}, "run_times": {"this_property": ["r²SCAN+rVV10 single point with electric field gradients (12 atoms, 242 k-points): 22 s on 4 vCPUs (AMD EPYC).", "r²SCAN+rVV10 single point (12 atoms, 242 k-points): 76 s on 4 vCPUs (Intel Xeon).", "Together these used 6.5 vCPU-minutes."]}}